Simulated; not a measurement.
{"material": "amorphous SiO₂/largely crystalline HfO₂ with an oxide layer of 75% Gd and 25% Ge", "family": "dipole layers between amorphous silica and largely crystalline hafnia", "design": {"dopant": "Ge", "codopant": "Gd", "share": 75}, "added_cations_1e14_per_cm2": {"Gd": 5.44, "Ge": 1.81}, "method": "Learned potentials made this structure. NEP89 quenched the two films, and PET-MAD relaxed them, and then, with every mass set to 25 u, melted the middle of the stack at 5000 K, held it at 3200 K for 4.5 ps, cooled it to 1400 K in 9 ps and then to 100 K, and relaxed it. r²SCAN in VASP at 420 eV (PAW, Γ point, dipole correction) then relaxed it for up to 12 steps, towards 0.12 eV/Å. Atoms tagged 0 stayed where the potentials put them, and those tagged 2 moved as one body. A threshold shift is the vacuum step of a blank, which is the same stack with a layer of HfO₂, less this stack's. The learned potential is poor for open 4f shells, so it melted Y in place of Gd, and only the DFT relaxation tells the two apart. There Gd is trivalent, with its 4f electrons held in the core, so their levels are left out of the gap. Our DFT code has no PAW file of Eu, Gd or Yb with 4f in the core, so VASP calculated these cells. The undoped ones are our DFT code's.", "check_against_measurements": "This method missed its check: for six elements, differences between mean shifts were 0.32 V off, where 0.25 was allowed and predicting no change gives 0.44. That supports a large change's direction, and not its size. The other quantities are unchecked. Measured with Gd alone, in other stacks: about −0.35 V from a cap of unknown dose, though +0.11 V without the gate's silicon overlayer (Caraveo-Frescas et al., Applied Physics Letters, 2012). No measured shift was compared for Ge.", "limits": "There is no silicon channel, gate metal or fixed charge, and the layer was put at the interface by hand. The potentials have no explicit long-range electrostatics. PET-MAD's energies favour large dipoles more than r²SCAN's do, so it probably exaggerates differences between layers. The slab's free faces can set its gap. The melt's height is fixed by an assumed volume for each oxide, which the added thickness mostly repeats.", "note": "This is one small glass. Its step scatters from glass to glass by 0.6 to 1.2 V, depending on the layer, so only the mean of many is a prediction. A state's shares are of its weight inside VASP's PAW spheres, and another division would give other shares.", "zero_of_the_shifts": "The blank only adds HfO₂ to HfO₂, which should shift nothing, yet its vacuum step lies 0.26 ± 0.05 V from that of the stack with no layer, for an unknown cause. So the zero of these shifts is unsure by about that much, and those from the blank were mostly more negative than the measured ones.", "threshold_shift_of_all_cells_V": {"mean": -0.382, "standard_error": 0.074, "cells": 127, "mean_from_the_stack_with_no_layer": -0.122}, "r2SCAN": {"vacuum_step_hafnia_less_silica_eV": -0.476, "slab_gap_eV": 4.252, "highest_filled_state_shares": {"O": 0.89, "Si": 0.0, "Hf": 0.02, "Gd": 0.09, "Ge": 0.0}, "lowest_empty_state_shares": {"O": 0.23, "Si": 0.01, "Hf": 0.59, "Gd": 0.08, "Ge": 0.09}, "threshold_shift_V": -1.448, "largest_force_left_eV_per_angstrom": 0.058, "dopants": {"Gd": {"effective_coordination_number": 5.5, "oxygen_bond_angstrom": 2.287, "share_of_its_oxygens_on_Si": 0.57, "share_of_its_oxygens_on_Hf": 0.5}, "Ge": {"effective_coordination_number": 4.37, "oxygen_bond_angstrom": 1.791, "share_of_its_oxygens_on_Si": 0.0, "share_of_its_oxygens_on_Hf": 0.89}}, "Si_O_Si_bridges": 41, "oxygens_on_one_Si": 14, "O_O_bonds": 0}, "structure_from_the_learned_potentials": {"cell_angstrom": [10.5, 10.5, 29.0], "elements": "O O O O O Si O Si O O O O Si O Si O Si O Si O O O O Si O Si Si Si O Si O O O Si O Si Si O Si Si O O Si O O Si O Si O O O O O O O Si Si O O O O Si O O O O O O Si O O Si O O O O Hf O Hf Hf Hf Hf O O O O O O O Hf O O O O O O Hf O Hf Hf O O O O O O Hf O O O O Hf O Hf O O O Hf O Hf O O O O Hf O O O O O Hf Hf Hf O O Hf Hf O O Hf O Hf Hf Hf O O Gd Gd O Ge O O O O Gd O Gd Ge O O Gd O O Gd O", "tags": "111010001010100110011111111010010001111111010010001100111010000001000010112111222221212221211121221211112122112121212222221122122212111112112112111111111111111111111", "positions_angstrom": [[7.721, 1.091, 14.025], [2.76, 7.686, 9.754], [6.304, 5.654, 11.703], [7.817, 4.798, 7.906], [3.222, 3.221, 11.699], [1.522, 1.25, 6.155], [5.402, 3.393, 7.649], [4.64, 0.647, 6.286], [5.779, 10.288, 12.51], [2.52, 8.545, 5.335], [4.068, 4.75, 9.704], [1.077, 5.396, 6.636], [4.542, 0.261, 9.336], [9.558, 6.74, 7.867], [8.636, 4.002, 6.75], [9.288, 1.224, 9.272], [5.883, 7.446, 15.29], [3.071, 0.876, 6.041], [10.462, 2.067, 8.509], [3.711, 8.664, 12.262], [8.854, 6.374, 12.441], [7.771, 6.743, 9.858], [7.582, 5.644, 18.063], [0.208, 4.224, 10.647], [4.707, 1.53, 10.32], [9.937, 5.422, 13.29], [4.239, 9.982, 13.009], [1.106, 8.886, 6.052], [3.629, 5.748, 12.108], [4.436, 5.568, 5.654], [0.708, 10.421, 5.592], [0.577, 2.884, 9.806], [4.964, 9.688, 5.653], [10.241, 6.297, 6.448], [1.336, 2.779, 5.55], [6.555, 9.6, 11.27], [3.072, 4.676, 11.041], [3.466, 0.845, 12.576], [7.205, 2.329, 13.052], [8.907, 1.026, 10.866], [1.589, 5.066, 10.616], [9.557, 4.982, 9.838], [2.011, 4.146, 6.182], [7.891, 10.242, 10.772], [1.316, 8.785, 7.679], [4.153, 4.334, 8.134], [3.204, 2.359, 15.679], [5.995, 3.208, 6.125], [0.04, 7.7, 5.67], [4.352, 5.691, 7.275], [10.264, 4.193, 12.229], [2.256, 4.557, 16.182], [7.597, 3.036, 6.019], [9.241, 5.176, 5.78], [3.023, 10.24, 9.223], [4.272, 2.008, 11.81], [7.559, 6.613, 11.492], [9.753, 3.099, 7.491], [6.771, 8.064, 11.722], [5.626, 4.54, 5.26], [3.855, 8.33, 7.574], [4.02, 8.399, 5.944], [4.667, 7.1, 5.208], [5.421, 1.825, 5.521], [1.115, 1.322, 7.7], [5.45, 9.522, 10.019], [2.792, 3.655, 7.535], [5.012, 0.698, 7.871], [2.661, 8.774, 8.596], [3.067, 4.83, 5.14], [5.554, 2.537, 12.671], [8.626, 5.834, 8.836], [3.927, 9.767, 14.573], [5.747, 0.424, 20.14], [2.226, 2.019, 23.859], [5.552, 7.592, 16.857], [5.076, 6.936, 18.607], [5.611, 5.558, 20.145], [7.475, 8.416, 23.432], [2.224, 5.83, 22.336], [0.475, 8.417, 23.434], [0.475, 3.166, 23.434], [7.475, 6.943, 22.044], [1.752, 0.234, 16.532], [0.474, 9.668, 21.849], [1.717, 7.411, 16.045], [0.476, 1.695, 22.044], [5.726, 7.271, 23.858], [0.476, 4.418, 21.851], [4.084, 4.129, 19.722], [9.223, 9.71, 23.805], [0.041, 4.469, 17.618], [2.178, 4.712, 20.009], [9.418, 5.683, 19.952], [9.224, 2.019, 23.858], [0.76, 2.106, 18.858], [3.976, 8.416, 23.435], [7.474, 1.694, 22.044], [7.316, 10.48, 15.772], [5.724, 5.83, 22.336], [5.705, 1.192, 16.173], [9.034, 3.125, 20.028], [5.282, 4.172, 15.674], [4.203, 5.18, 17.971], [2.224, 7.27, 23.86], [9.105, 0.332, 20.255], [5.724, 0.581, 22.333], [9.225, 7.269, 23.859], [5.785, 2.968, 19.937], [3.419, 7.864, 19.053], [3.973, 4.416, 21.853], [0.517, 9.061, 16.398], [7.474, 9.667, 21.848], [0.277, 3.98, 19.597], [3.973, 9.666, 21.851], [3.984, 2.747, 18.084], [2.222, 9.711, 23.808], [2.224, 0.581, 22.334], [0.475, 6.944, 22.045], [9.225, 0.581, 22.333], [5.725, 2.02, 23.859], [5.724, 4.462, 23.81], [4.288, 0.039, 17.997], [7.183, 3.046, 17.807], [7.475, 3.166, 23.434], [3.975, 1.694, 22.045], [9.903, 7.069, 17.077], [3.974, 6.942, 22.048], [7.472, 4.417, 21.851], [2.222, 4.461, 23.811], [5.823, 1.592, 18.317], [9.225, 5.83, 22.335], [7.472, 9.675, 19.711], [7.359, 3.71, 13.852], [0.45, 9.372, 18.373], [4.031, 9.594, 19.74], [3.714, 0.518, 16.131], [9.224, 4.459, 23.807], [2.397, 0.275, 20.262], [0.62, 5.722, 16.043], [5.725, 9.712, 23.807], [0.499, 0.268, 19.629], [7.44, 4.111, 19.602], [3.975, 3.165, 23.435], [10.31, 2.25, 15.128], [10.13, 0.723, 11.805], [5.412, 5.006, 13.612], [4.547, 7.269, 10.791], [0.966, 9.305, 14.351], [3.863, 3.878, 16.614], [7.951, 2.184, 11.593], [9.504, 5.055, 14.84], [9.269, 9.965, 15.806], [8.511, 8.149, 19.198], [10.159, 0.554, 13.941], [6.886, 6.215, 14.936], [1.115, 2.468, 16.646], [8.968, 6.666, 18.516], [5.826, 8.428, 19.754], [6.567, 8.894, 14.957], [7.592, 4.384, 16.0], [0.824, 6.165, 13.757], [7.266, 0.092, 17.899], [2.417, 7.711, 13.942], [4.564, 6.999, 14.421]]}, "structure_after_r2SCAN": {"cell_angstrom": [10.5, 10.5, 29.0], "elements": "O O O O O Si O Si O O O O Si O Si O Si O Si O O O O Si O Si Si Si O Si O O O Si O Si Si O Si Si O O Si O O Si O Si O O O O O O O Si Si O O O O Si O O O O O O Si O O Si O O O O Hf O Hf Hf Hf Hf O O O O O O O Hf O O O O O O Hf O Hf Hf O O O O O O Hf O O O O Hf O Hf O O O Hf O Hf O O O O Hf O O O O O Hf Hf Hf O O Hf Hf O O Hf O Hf Hf Hf O O Gd Gd O Ge O O O O Gd O Gd Ge O O Gd O O Gd O", "tags": "111010001010100110011111111010010001111111010010001100111010000001000010112111222221212221211121221211112122112121212222221122122212111112112112111111111111111111111", "positions_angstrom": [[7.745, 0.987, 13.878], [2.73, 7.64, 9.704], [6.321, 5.575, 11.565], [7.817, 4.798, 7.906], [3.26, 3.226, 11.729], [1.522, 1.25, 6.155], [5.402, 3.393, 7.649], [4.64, 0.647, 6.286], [5.798, 10.264, 12.412], [2.52, 8.545, 5.335], [4.048, 4.735, 9.698], [1.077, 5.396, 6.636], [4.55, 0.248, 9.328], [9.558, 6.74, 7.867], [8.636, 4.002, 6.75], [9.274, 1.172, 9.167], [5.973, 7.305, 15.146], [3.071, 0.876, 6.041], [10.462, 2.067, 8.509], [3.769, 8.616, 12.09], [8.864, 6.324, 12.372], [7.773, 6.77, 9.819], [7.641, 5.417, 17.9], [0.18, 4.18, 10.63], [4.692, 1.537, 10.281], [9.926, 5.346, 13.215], [4.259, 9.907, 12.889], [1.106, 8.886, 6.052], [3.602, 5.779, 12.046], [4.436, 5.568, 5.654], [0.708, 10.421, 5.592], [0.562, 2.84, 9.81], [4.964, 9.688, 5.653], [10.241, 6.297, 6.448], [1.336, 2.779, 5.55], [6.584, 9.535, 11.205], [3.048, 4.661, 11.037], [3.457, 0.772, 12.493], [7.236, 2.224, 12.917], [8.911, 0.92, 10.748], [1.564, 5.011, 10.602], [9.552, 4.961, 9.815], [2.011, 4.146, 6.182], [7.953, 10.094, 10.688], [1.316, 8.785, 7.679], [4.153, 4.334, 8.134], [3.247, 2.23, 15.448], [5.995, 3.208, 6.125], [0.04, 7.7, 5.67], [4.352, 5.691, 7.275], [10.206, 4.088, 12.181], [2.316, 4.445, 15.948], [7.597, 3.036, 6.019], [9.241, 5.176, 5.78], [3.03, 10.228, 9.228], [4.268, 1.967, 11.785], [7.559, 6.571, 11.451], [9.753, 3.099, 7.491], [6.76, 8.008, 11.7], [5.626, 4.54, 5.26], [3.855, 8.33, 7.574], [4.02, 8.399, 5.944], [4.667, 7.1, 5.208], [5.421, 1.825, 5.521], [1.115, 1.322, 7.7], [5.487, 9.506, 9.942], [2.792, 3.655, 7.535], [5.012, 0.698, 7.871], [2.661, 8.774, 8.596], [3.067, 4.83, 5.14], [5.573, 2.44, 12.623], [8.626, 5.834, 8.836], [3.968, 9.638, 14.441], [5.762, 0.212, 19.93], [2.243, 1.769, 23.628], [5.673, 7.413, 16.72], [5.091, 6.739, 18.424], [5.617, 5.342, 19.933], [7.493, 8.166, 23.201], [2.241, 5.58, 22.106], [0.493, 8.167, 23.204], [0.493, 2.916, 23.203], [7.493, 6.693, 21.813], [1.756, 0.121, 16.249], [0.492, 9.418, 21.619], [1.76, 7.296, 15.876], [0.493, 1.445, 21.814], [5.744, 7.021, 23.627], [0.493, 4.168, 21.621], [4.102, 3.92, 19.516], [9.241, 9.46, 23.575], [0.132, 4.354, 17.473], [2.216, 4.56, 19.831], [9.473, 5.493, 19.788], [9.242, 1.769, 23.627], [0.815, 1.955, 18.708], [3.993, 8.166, 23.205], [7.492, 1.444, 21.813], [7.362, 10.342, 15.613], [5.742, 5.58, 22.105], [5.724, 1.02, 15.995], [9.072, 2.944, 19.81], [5.367, 3.99, 15.537], [4.227, 4.992, 17.781], [2.242, 7.02, 23.63], [9.111, 0.114, 20.039], [5.742, 0.331, 22.103], [9.242, 7.019, 23.629], [5.785, 2.759, 19.727], [3.434, 7.678, 18.813], [3.99, 4.166, 21.622], [0.551, 8.925, 16.186], [7.492, 9.417, 21.618], [0.315, 3.809, 19.435], [3.991, 9.416, 21.62], [3.982, 2.548, 17.876], [2.24, 9.461, 23.578], [2.242, 0.331, 22.104], [0.493, 6.694, 21.814], [9.243, 0.331, 22.102], [5.742, 1.77, 23.628], [5.742, 4.212, 23.58], [4.285, -0.13, 17.807], [7.225, 2.804, 17.648], [7.492, 2.916, 23.204], [3.993, 1.444, 21.815], [9.959, 6.924, 16.932], [3.992, 6.692, 21.817], [7.49, 4.167, 21.62], [2.24, 4.211, 23.58], [5.838, 1.384, 18.136], [9.243, 5.58, 22.105], [7.484, 9.461, 19.506], [7.449, 3.631, 13.643], [0.467, 9.306, 18.126], [4.044, 9.388, 19.523], [3.732, 0.401, 15.962], [9.242, 4.209, 23.577], [2.408, 0.04, 20.048], [0.689, 5.615, 15.906], [5.743, 9.462, 23.577], [0.509, 0.121, 19.45], [7.458, 3.887, 19.411], [3.993, 2.915, 23.205], [10.193, 2.185, 15.057], [10.165, 0.665, 11.658], [5.429, 4.88, 13.494], [4.606, 7.196, 10.629], [1.003, 9.159, 14.152], [3.903, 3.714, 16.421], [7.912, 2.054, 11.431], [9.543, 4.981, 14.759], [9.296, 9.807, 15.61], [8.53, 7.948, 19.017], [10.238, 0.465, 13.807], [6.945, 6.058, 14.768], [1.145, 2.368, 16.485], [9.015, 6.467, 18.349], [5.833, 8.23, 19.545], [6.638, 8.756, 14.794], [7.685, 4.158, 15.848], [0.845, 6.047, 13.606], [7.276, -0.107, 17.703], [2.485, 7.559, 13.751], [4.634, 6.892, 14.299]]}, "run_times": ["melt and quench of 2 cells with the learned potential PET-MAD, 64 runs (165 atoms): 3,140 to 6,475 s each on 4 vCPUs (AMD EPYC, Intel Xeon).", "r²SCAN relaxation in VASP, 128 runs (165 atoms): 1,196 to 7,557 s each on 16 vCPUs (AMD EPYC, Intel Xeon).", "HSE06 single point in VASP, 4 runs (165 atoms): 1,632 to 2,377 s each on 16 vCPUs (AMD EPYC)."]}